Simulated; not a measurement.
{"formula": "RbK3Cd2Sn2", "space_group": "Pm", "property": "relaxed structure and formation energy", "method": {"name": "r²SCAN", "program": "dft", "known_error": "On alloys and other crystals with few anions or none in our tests, it missed measured formation enthalpies by 0.05 eV per atom and volumes by 1.5% on average. Its competing phases and elements may have used any of our builds. Put on one zero, their energies agreed within 0.13 meV per atom in nine of ten, but about one magnetic run in fifty ended in another state."}, "notes": ["A learned potential took the relaxation's first steps, and DFT finished it. No distortion of lower symmetry was looked for, except any that an order of spins or orbitals brings, so the crystal may be unstable against one.", "The values with spin–orbit coupling rest on a further run, with no atom moved. All the others leave it out.", "The hull is built from a list of measured and predicted phases of these elements, in the same method. Most of those were relaxed by a learned potential and then loosely by DFT, which in a few left the potential's cell as it was.", "A label such as K1 counts that element's sites, in the structure's order.", "The formation energy is relative to bcc Rb, bcc K, hcp Cd and grey Sn.", "Our list of phases has no other structure of this formula, so none was compared."], "caution": "Some of these results are doubtful; see the notes after them.", "structure": {"cell": {"a": 6.933, "b": 6.522, "c": 7.103, "beta": 104.15}, "sites": [["Rb", "1a", 0, 0, 0], ["K", "1a", 0.3454, 0, 0.6598], ["K", "1b", 0.0666, 0.5, 0.368], ["K", "1b", 0.7186, 0.5, 0.7049], ["Cd", "2c", 0.5357, 0.2501, 0.1828], ["Sn", "1a", 0.7879, 0, 0.451], ["Sn", "1b", 0.2774, 0.5, 0.9199]], "relaxed_in": "r²SCAN", "before_relaxation": {"source": "a calculated one from the Open Quantum Materials Database", "space_group": "Pm", "cell": {"a": 6.902, "b": 6.58, "c": 7.024, "beta": 105.07}, "sites": [["Rb", "1a", 0, 0, 0], ["K", "1a", 0.3486, 0, 0.6523], ["K", "1b", 0.0583, 0.5, 0.3561], ["K", "1b", 0.706, 0.5, 0.6968], ["Cd", "2c", 0.5322, 0.2505, 0.1746], ["Sn", "1a", 0.7927, 0, 0.4504], ["Sn", "1b", 0.2638, 0.5, 0.9051]]}}, "values": {"formation_energy_eV_per_atom": -0.287, "energy_above_hull_meV_per_atom": 3, "cohesive_energy_eV_per_atom": 1.78, "band_gap_eV": 0.22, "gap_is_direct": false, "least_direct_gap_eV": 0.53, "density_g_per_cm3": 3.55, "volume_Å3_per_atom": 38.93, "magnetic_order": "none", "formation_energy_with_spin_orbit_eV_per_atom": -0.288, "band_gap_with_spin_orbit_eV": 0.22, "least_direct_gap_with_spin_orbit_eV": 0.54, "dimensions_of_bonding": 3, "is_polar": true, "nearest_neighbours_Å": {"Cd–Sn": 2.78, "K–Sn": 3.72, "K–K": 3.79, "Rb–K": 3.8}, "neighbours": {"Rb": "7 K at 3.80 to 4.71 Å, 4 Sn (1 at 3.82, 1 at 3.84 and 2 at 3.90 Å) and 4 Cd (2 at 3.97 and 2 at 4.09 Å)", "K1": "4 Sn (1 at 3.72, 1 at 3.79 and 2 at 3.83 Å), 3 Rb (1 at 3.80, 1 at 4.59 and 1 at 4.71 Å), 4 Cd (2 at 3.98 and 2 at 4.25 Å) and 4 K (2 at 4.09 and 2 at 4.13 Å)", "K2": "4 K (1 at 3.79, 2 at 4.09 and 1 at 4.57 Å), 4 Sn (1 at 3.81, 1 at 3.83 and 2 at 3.91 Å), 4 Cd (2 at 3.95 and 2 at 4.13 Å) and 2 Rb at 4.13 Å", "K3": "4 Sn (1 at 3.74, 1 at 3.80 and 2 at 3.81 Å), 4 K (1 at 3.79, 2 at 4.13 and 1 at 4.57 Å), 4 Cd (2 at 3.96 and 2 at 4.23 Å) and 2 Rb at 4.10 Å", "Cd": "2 Sn at 2.78 Å (179° apart), 2 Cd at 3.26 Å, 6 K at 3.95 to 4.25 Å and 2 Rb at 3.97 and 4.09 Å", "Sn1 and Sn2": "2 Cd at 2.78 Å (72° apart), 6 K at 3.72 to 3.91 Å and 2 Rb at 3.82 to 3.90 Å"}, "lowest_mixture_of_other_formulas": [{"formula": "K2CdSn", "space_group": "Cmcm", "share_of_atoms": 0.75, "formation_energy_eV_per_atom": -0.293, "structure_is_from": "the Materials Project"}, {"formula": "Rb2CdSn", "space_group": "Cmcm", "share_of_atoms": 0.25, "formation_energy_eV_per_atom": -0.279, "structure_is_by_analogy": true}], "energy_above_that_mixture_meV_per_atom": 3}, "notes_on_the_results": {"notes": ["With a gap as narrow as this crystal's, r²SCAN can put the wrong valley lowest, as it does in Ge.", "No moments survive from a start with parallel spins.", "The band gap is indirect, from the zone-boundary point k = (0.5, 0, −0.5) to Γ. The least direct gap lies at Γ. Here k is in the reciprocal axes of the conventional cell.", "In r²SCAN, a gap as narrow as this crystal's is often half the real one, or less."]}, "run_times": {"relaxation_and_ground_state": ["The learned potential PET-MAD, first guess at the structure, which DFT may not use (8 atoms): 10 s on 4 vCPUs (AMD EPYC).", "r²SCAN single point, 5 runs (8 atoms): from 7 s (36 k-points, light settings) to 39 s (30 k-points, spin-polarised) on 4 vCPUs, summing to 1.8 min.", "r²SCAN relaxation, 2 runs (8 atoms): 8 s (64 k-points, 5 steps) and 25 s (126 k-points, 3 steps) on 16 vCPUs.", "r²SCAN single point with band energies (8 atoms, 80 k-points, bands at 134 k-points): 12 s on 16 vCPUs (AMD EPYC).", "r²SCAN single point with band energies, 2 runs (8 atoms, 80 k-points): 34 s (bands at 10 k-points) and 38 s (bands at 21 k-points) on 4 vCPUs (Intel Xeon).", "r²SCAN+SOC single point with band energies (8 atoms, 36 k-points, bands at 14 k-points): 12 s on 16 vCPUs (AMD EPYC).", "Together these used 28 vCPU-minutes."]}}